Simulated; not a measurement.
{"formula": "BiAlSeCl4", "space_group": "I-4", "property": "refractive index and optical absorption", "method": {"name": "r²SCAN+rVV10 by independent particles, moved to HSE06's gap, without excitons, local fields, phonons or spin–orbit coupling", "program": "dft", "known_error": "In our tests on 54 crystals with direct gaps over 1.2 eV, it missed the refractive index measured below the gap by 3% on average, while Abbe numbers were about a quarter too high, and absorption near the edge was often only half the measured."}, "notes": ["If p, d or f levels of Bi form a band edge, spin–orbit coupling mixes them, which can brighten a weak or forbidden transition, though not one that parity forbids, and can shrink the spread between polarisations.", "The onsets share the error of HSE06's gap. In our tests on 56 compounds of Tl, Pb or Bi, HSE06 without spin–orbit coupling missed the measured gap by 0.5 eV on average, and was usually too wide.", "Coordinates of k are in the reciprocal axes of the conventional cell.", "The remaining notes are on the crystal's structure and ground state.", "Without spin–orbit coupling, the gap in r²SCAN+rVV10 of a compound of Pb, Bi or Po can be far wider than the real one, as it is in PbTe and Bi₂Te₃.", "With spin–orbit coupling a gap in r²SCAN+rVV10 is usually too narrow, so it needn't be nearer the real one than the gap without."], "caution": "Some of these results are doubtful; see the notes after them.", "values": {"refractive_index_at_long_wavelengths": 2.11, "electronic_permittivity": 4.44, "refractive_index_at_589_nm": 2.21, "refractive_index_at_589_nm_by_polarisation": {"across c": 2.2, "along c": 2.22}, "birefringence_at_long_wavelengths": 0.017, "birefringence_at_589_nm": 0.021, "abbe_number": 15, "onset_of_direct_absorption_at_1_per_μm_eV": 3.58, "onset_above_band_gap_eV": 0.16, "onset_of_direct_absorption_at_10_per_μm_eV": 4.2, "direct_absorption_at_589_nm_per_μm": 0, "efficiency_of_an_ideal_solar_cell_0.5_μm_thick_by_direct_absorption_percent": 0.9}, "structure": {"cell": {"a": 11.931, "c": 11.15}, "sites": [["Bi", "8g", 0.061, 0.1589, 0.1206], ["Al", "8g", 0.0721, 0.3025, 0.4629], ["Se", "8g", 0.0561, 0.1483, 0.8679], ["Cl", "8g", 0.0519, 0.1359, 0.3873], ["Cl", "8g", 0.0848, 0.6326, 0.5191], ["Cl", "8g", 0.1073, 0.6515, 0.1818], ["Cl", "8g", 0.1822, 0.2999, 0.6158]], "relaxed_in": "r²SCAN+rVV10", "starting_structure": "a measured one from the Crystallography Open Database"}, "ground_state": {"method": "r²SCAN+rVV10", "program": "dft", "energy_above_hull_meV_per_atom": 5, "magnetic_order": "none"}, "notes_on_the_results": {"notes": ["Every transition is moved up by 0.48 eV, which makes the least direct gap 3.44 eV, as in HSE06. That is also its band gap, to within 0.02 eV.", "The transition across r²SCAN+rVV10's least direct gap, at the zone-boundary point k = (0.5, 0.5, 0), is forbidden or nearly so: its Kane energy 2|p|²/m is under 0.01 eV. The first transition at that point whose mean Kane energy is 1 eV or more lies 1.02 eV higher.", "Some polarisation reaches 1 per μm at 3.52 eV, and at 3.61 eV all of them do, a spread of 0.10 eV. By axis, it is first reached at 3.52 eV across c and 3.61 eV along c.", "Up to 10 eV, the mean ε₂, smoothed, has a peak of 12 at 5.5 eV.", "Spin–orbit coupling, which is left out, narrows the least direct gap by 1.25 eV, and may move the onsets by as much. The Abbe number would be lower, with the edge so near to blue light. A solar cell's efficiency could be far from this one."]}, "run_times": {"this_property": ["HSE06 single point with band energies (28 atoms, 16 k-points, bands at 2 k-points): 74 s on 32 vCPUs (AMD EPYC).", "r²SCAN+rVV10 single point with independent-particle optics, 2 runs (28 atoms, 3×3×3 k-mesh): 35 s (1 k-point for the optics, 60 empty bands) and 4.1 min (140 empty bands) on 16 vCPUs (AMD EPYC).", "Together these used 1.9 vCPU-hours."]}}